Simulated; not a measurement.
{"film": "amorphous InGaZnO₄ of low density (4.75 g/cm³)", "defect": "an oxygen vacancy", "method": "Plane-wave PAW DFT in VASP 6.6.1, with the potentials In_d, Ga_d_GW, Zn, O and H, at 450 eV, in a periodic amorphous cell of about 72 metal atoms, made self-consistent at the one k-point (¼, ¼, ¼). Each run begins with a rough one in PBEsol, which in a charged cell gives a BRMIX warning, as it starts from neutral atoms. Every run is a single point at a structure that r²SCAN relaxed in our DFT code, in a cell that a learned potential had quenched. A defect's structure is a minimum from a search about one site. It needn't be the lowest there, nor its charge the stable one. The cell has one defect for about 100 O, and a uniform background cancels any charge. Its O are matched to the perfect film's by the least movement, which also names any vacant site, and a distance from the defect is from the nearest of that site and its H. r²SCAN and LAK are meta-GGAs, and HSE06 is a screened hybrid. A shift is a core electron's binding energy, as XPS sees it, less its element's mean in the perfect cell. An initial-state shift has no hole, and is that of the depth of r²SCAN's 1s level, for the metals too. A shift with the hole comes from the cost in total energy of taking an electron from one atom's O 1s, In 3d, Ga 2p or Zn 2p shell and out of the cell, while the valence electrons relax, without spin, and the atoms and the other core electrons are held. That cost less the 1s level's depth is set against its mean over eight O, or two atoms of that metal, drawn at random from the perfect cell, and the difference is added to the initial-state shift. A defect's cell is aligned with the perfect one on the levels of the half of the atoms that lie furthest from the defect. The atoms described are any hydroxyl's O, the nearest metal to any H on metal and, where electrons are trapped, the nearby metal or pair of metals whose spheres gain most s electrons in r²SCAN. Beside an H, those must also match the metals that hold the electrons in our DFT code. If that leaves no O or no metal, the most changed one is added, which is that within 4 Å whose 1s level the defect moves most, up or down. In, Ga and Zn count as bonded to O within 2.65, 2.35 and 2.5 Å, and to H within 2.45, 2.2 and 2.25, and H to O within 1.3.", "film's_making": "The film is modelled by 8 cubic, periodic and stoichiometric cells of 168 atoms, with no surface and no hydrogen of their own. A learned potential cooled each from a melt, at 10 K/ps from 1,900 to 700 K, in a swollen box that it then released, which left it less dense, with wider voids. r²SCAN relaxed the cells to zero pressure, though a cube keeps a shear stress of about 1 GPa, and aged them: it put a vacancy (neutral, and +2) or a proton at each O, or a hydride beside each metal atom, relaxed, undid that and relaxed again, and kept any form that was over 0.04 eV lower with no O–O or metal–metal bond. A wider search can still find lower ones. A sputtered or ALD film isn't made so, and its structure may differ.", "known_errors": "An initial-state shift can have the wrong sign beside a defect: in our first 450 or so defects, r²SCAN's hole added 0.4 to 1.0 eV at a hydroxyl, and took 0.3 to 1.0 eV from a metal with trapped electrons, 0.2 ± 0.1 from a hydride's metal and 0.1 ± 0.2 from an O beside a vacancy. Beside a charged defect that was alone, with no free carriers, the shifts would be roughly 0.2 eV higher for each positive charge and lower for each negative one, which can be 100% of them, and that isn't added. The few drawn atoms leave the zero of the shifts with a hole unsure by about 0.04 eV, or 8% of a shift of 0.5 eV. In five defects' cells, a cutoff of 600 eV or four k-points moved r²SCAN's shifts by at most 0.01 eV, or 2% of their mean size. Between gases, such shifts were within about 5% of those of PySCF with all electrons, though each metal had only two or three gases. No larger cell was tried, and no second code has repeated a film.", "lab_check": "Against hydroxyls' measured O 1s shifts in eight crystalline hydroxides and oxyhydroxides, r²SCAN's were 14% (0.16 eV) off on average, mostly too small, which passes our bar of 25%. LAK's and HSE06's were 12% off. In amorphous InGaZnO₄, ZnGa₂O₄ and ZnAl₂O₄, seven separations of O 1s from a metal's line, less the same in that metal's own oxide, were 92% (0.23 eV) off in r²SCAN, which misses that bar, though the sources themselves scatter by 0.1 to 0.3 eV. The shifts of metal–metal bonds in GaSe and InSe had the right sign and were 33% too small, but are too few for a test. No shift at a vacancy or a hydride was checked.", "series": "XPS shifts: oxygen vacancies in amorphous InGaZnO₄ of low density (4.75 g/cm³)", "cell": {"name": "cell 3, site 119", "atoms_with_no_defect": "In24 Ga24 Zn24 O96", "side_Å": 13.65, "film's_density_g/cm³": 4.75}, "charge": "+2", "metals_about_the_vacant_site_in_the_perfect_film": "InZn3", "atoms_within_4_Å_of_the_defect_or_described_below,_by_their_numbers_in_this_cell,_xyz_in_Å": "the vacant site: 0.00 0.00 0.00; O 90: 1.33 0.43 -0.63; In 8: 0.78 -1.83 -0.32; Zn 69: -0.03 1.21 -1.63; Zn 55: -1.40 1.41 1.11; O 163: -0.12 1.12 2.41; O 118: 0.98 -1.79 1.78; O 85: -1.33 2.34 -0.73; O 144: -1.55 -2.28 0.43; O 129: 0.74 -1.41 -2.51; Zn 70: 1.43 -0.13 2.77; Zn 59: 2.91 1.25 0.20; O 75: -3.13 0.77 0.59; Zn 63: -0.93 -2.23 2.24; O 78: 2.82 -1.94 -0.81; In 17: 2.61 -0.52 -2.32; O 76: -0.58 0.89 -3.39; O 138: 3.14 0.56 1.96; Zn 54: -0.73 -1.01 -3.72; O 115: 0.20 -3.76 -1.24", "atoms": [{"line": "O 1s of atom 85", "is": "the most changed O within 4 Å", "neighbours_(and_how_many_O_each_metal_has)": "Zn at 1.94 Å (3 O), Zn at 2.06 Å (3 O), In at 2.20 Å (5 O), In at 2.21 Å (5 O)", "from_the_defect_Å": 2.78, "in_the_perfect_film": "Zn at 1.96 Å (4 O), In at 2.11 Å (5 O), In at 2.13 Å (5 O), Zn at 2.32 Å (4 O)", "moved_from_there_Å": 0.08, "initial-state_shift_in_r²SCAN_eV": 0.7, "of_which_the_change_from_the_perfect_film_eV": 0.72, "shift_with_the_hole_eV": {"r²SCAN": 0.45, "LAK": 0.47, "HSE06": 0.5}}, {"line": "Zn 2p of atom 69", "is": "the most changed metal within 4 Å", "neighbours": "O at 1.86, 1.87 and 1.94 Å; nearest metal Zn at 3.07 Å", "from_the_defect_Å": 2.03, "in_the_perfect_film": "O at 1.90, 1.93, 1.96 and 2.00 Å; nearest metal Zn at 2.89 Å", "moved_from_there_Å": 0.09, "initial-state_shift_in_r²SCAN_eV": 0.93, "of_which_the_change_from_the_perfect_film_eV": 1.33, "shift_with_the_hole_eV": {"r²SCAN": 0.67, "LAK": 0.7, "HSE06": 0.72}}], "other_atoms_within_4_Å": {"columns": "the atom (and its neighbours), its distance from the defect in Å, its initial-state shift in r²SCAN, and the change in that from the perfect film, in eV", "rows": ["O 90 (In2Zn2) 1.53 0.27 0.49", "In 8 (6 O) 2.02 0.38 0.09", "Zn 55 (3 O, was 4 O) 2.28 1.14 0.93", "O 163 (GaZn2) 2.66 0.11 0.34", "O 118 (In2Zn2) 2.71 0.10 0.00", "O 144 (In2GaZn) 2.80 0.30 -0.04", "O 129 (In2Zn2) 2.97 0.02 0.17", "Zn 70 (4 O) 3.12 -0.19 -0.17", "Zn 59 (4 O) 3.17 0.50 -0.13", "O 75 (InGaZn) 3.28 0.29 0.19", "Zn 63 (4 O) 3.29 -0.29 -0.09", "O 78 (In2Ga, was In2GaZn) 3.52 -0.43 -0.56", "In 17 (5 O) 3.54 0.25 0.08", "O 76 (GaZn2) 3.56 0.24 0.37", "O 138 (Zn4) 3.74 -0.07 -0.09", "Zn 54 (4 O) 3.92 -0.13 0.01", "O 115 (InGaZn) 3.96 0.12 -0.36"]}, "initial-state_shifts_in_r²SCAN_of_the_cell's_95_O": {"mean_change_from_the_perfect_film_of_the_11_within_4_Å_eV": 0.11, "greatest_eV": {"here": 0.97, "at_the_same_sites_in_the_perfect_film": 0.85}, "number_over_+0.8_eV": {"here": 2, "at_the_same_sites_in_the_perfect_film": 1}}, "rough_addition_to_the_shifts_beside_the_defect_if_it_were_alone,_with_no_background_or_free_carriers,_as_a_point_charge_in_the_film's_calculated_static_permittivity_eV": 0.62, "mean_seconds_for_one_hole_on_16_vCPUs,_with_the_last_two_starting_from_r²SCAN's_orbitals": {"the start in PBEsol": 334, "r²SCAN": 520, "LAK": 577, "HSE06": 2889}, "run_times": ["r²SCAN ground state, with core levels and field gradients, in VASP, 2 runs (167 to 168 atoms): 566 to 928 s each on 16 vCPUs (AMD EPYC, Intel Xeon).", "single points with a core hole in r²SCAN, then LAK, then HSE06, in VASP, 2 runs (167 atoms): 3,278 to 5,367 s each on 16 vCPUs (AMD EPYC, Intel Xeon).", "LAK ground state, with core levels and field gradients, in VASP (167 atoms): 1,170 s on 16 vCPUs (AMD EPYC).", "HSE06 ground state, with core levels and field gradients, in VASP (167 atoms): 3,058 s on 16 vCPUs (Intel Xeon)."]}